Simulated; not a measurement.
{"material": "amorphous SiO₂/largely crystalline HfO₂ with an oxide layer of 75% Ge and 25% Zr", "family": "dipole layers between amorphous silica and largely crystalline hafnia", "design": {"dopant": "Zr", "codopant": "Ge", "share": 75}, "added_cations_1e14_per_cm2": {"Ge": 5.44, "Zr": 1.81}, "method": "Learned potentials made this structure. NEP89 quenched the two films, and PET-MAD relaxed them, and then, with every mass set to 25 u, melted the middle of the stack at 5000 K, held it at 3200 K for 4.5 ps, cooled it to 1400 K in 9 ps and then to 100 K, and relaxed it. r²SCAN at 500 eV (PAW, Γ point, dipole correction) then relaxed it for up to 12 steps, towards 0.12 eV/Å. Atoms tagged 0 stayed where the potentials put them, and those tagged 2 moved as one body. The undoped stacks' and crystalline oxides' values were calculated beforehand in the DFT code, with the same PAW files. A threshold shift is the vacuum step of a blank, which is the same stack with a layer of HfO₂, less this stack's.", "check_against_measurements": "This method missed its check: for six elements, differences between mean shifts were 0.32 V off, where 0.25 was allowed and predicting no change gives 0.44. That supports a large change's direction, and not its size. The other quantities are unchecked. No measured shift was compared for Ge. No measured shift was compared for Zr.", "limits": "There is no silicon channel, gate metal or fixed charge, and the layer was put at the interface by hand. The potentials have no explicit long-range electrostatics. PET-MAD's energies favour large dipoles more than r²SCAN's do, so it probably exaggerates differences between layers. The slab's free faces can set its gap. The melt's height is fixed by an assumed volume for each oxide, which the added thickness mostly repeats.", "note": "This is one small glass. Its step scatters from glass to glass by 0.6 to 1.2 V, depending on the layer, so only the mean of many is a prediction. A state's shares are as the DFT code divides it among the atoms, and another division would give other shares.", "zero_of_the_shifts": "The blank only adds HfO₂ to HfO₂, which should shift nothing, yet its vacuum step lies 0.26 ± 0.05 V from that of the stack with no layer, for an unknown cause. So the zero of these shifts is unsure by about that much, and those from the blank were mostly more negative than the measured ones. This layer's mean shift is negative from the blank and positive from the stack with no layer, so the calculation doesn't show which way it moves a threshold.", "threshold_shift_of_all_cells_V": {"mean": -0.076, "standard_error": 0.07, "cells": 124, "mean_from_the_stack_with_no_layer": 0.179}, "r2SCAN": {"vacuum_step_hafnia_less_silica_eV": -2.304, "slab_gap_eV": 4.032, "highest_filled_state_shares": {"Si": 0.0, "O": 0.95, "Hf": 0.03, "Ge": 0.01, "Zr": 0.0}, "lowest_empty_state_shares": {"Si": 0.0, "O": 0.41, "Hf": 0.57, "Ge": 0.02, "Zr": 0.01}, "threshold_shift_V": 0.212, "largest_force_left_eV_per_angstrom": 0.049, "dopants": {"Ge": {"effective_coordination_number": 4.08, "oxygen_bond_angstrom": 1.769, "share_of_its_oxygens_on_Si": 0.17, "share_of_its_oxygens_on_Hf": 0.78}, "Zr": {"effective_coordination_number": 6.5, "oxygen_bond_angstrom": 2.15, "share_of_its_oxygens_on_Si": 0.0, "share_of_its_oxygens_on_Hf": 1.0}}, "Si_O_Si_bridges": 45, "oxygens_on_one_Si": 6, "O_O_bonds": 0}, "structure_from_the_learned_potentials": {"cell_angstrom": [10.5, 10.5, 29.0], "elements": "Si O Si Si Si O O O O Si O O Si O O O O O Si O O Si O O Si Si O Si O Si O O O O Si O O Si O Si O O O Si Si O Si Si Si O Si O O O Si O O O O O O O O Si O O O O O Si O O O Hf Hf Hf Hf Hf Hf O Hf O Hf O O O O O Hf Hf O O O O Hf O O O Hf O O O O O Hf O O O O Hf Hf Hf Hf O O O O O O O O Hf O Hf O O O Hf O O O O Hf O O O O Hf O Hf O O Hf O O Ge O O O O O Zr O O O O O Ge Ge O O Ge O Zr O Ge Ge O", "tags": "111101100011101111100011001001100010010001111001001111000110010000110111121221211111212122211222211112121211212212112211112112211122112222221222111111111111111111111111", "positions_angstrom": [[9.112, 8.668, 11.772], [6.857, 3.502, 14.779], [5.456, 8.759, 10.796], [2.248, 7.258, 9.46], [8.864, 7.868, 6.273], [10.093, 1.958, 11.668], [1.521, 5.922, 10.07], [5.533, 2.681, 6.611], [7.373, 4.471, 5.971], [2.384, 2.802, 8.826], [2.237, 8.76, 13.664], [9.277, 4.065, 10.27], [4.85, 5.768, 11.518], [10.433, 10.126, 8.501], [4.308, 9.593, 9.981], [8.716, 1.435, 9.574], [9.043, 7.726, 10.451], [3.088, 1.545, 9.57], [7.893, 7.461, 9.319], [9.747, 3.645, 5.322], [7.304, 3.575, 8.415], [9.928, 2.061, 5.702], [4.946, 7.398, 11.516], [8.674, 10.099, 11.237], [4.35, 5.27, 8.73], [6.373, 3.944, 7.121], [2.233, 8.206, 10.837], [0.784, 9.171, 7.489], [3.167, 4.187, 8.611], [1.758, 5.469, 11.636], [0.114, 8.904, 12.262], [6.188, 0.344, 5.592], [8.029, 0.079, 7.437], [1.421, 7.861, 8.175], [0.068, 3.284, 10.86], [2.064, 2.247, 7.363], [4.922, 0.519, 7.944], [6.02, 0.997, 11.89], [10.311, 8.581, 6.352], [8.949, 4.845, 6.103], [3.718, 6.763, 8.81], [1.22, 6.591, 12.652], [6.023, 9.844, 11.873], [8.483, 4.551, 8.962], [4.412, 0.634, 9.466], [1.906, 10.106, 6.806], [2.13, 1.106, 6.23], [8.771, 1.178, 11.167], [5.07, 1.144, 6.444], [5.334, 5.141, 7.462], [2.068, 9.31, 15.215], [0.752, 10.304, 15.335], [5.397, 1.431, 10.467], [7.684, 5.879, 9.39], [7.746, 10.481, 5.831], [3.649, 1.097, 5.646], [9.071, 6.394, 5.598], [5.186, 5.082, 10.097], [5.885, 5.138, 12.579], [9.815, 1.931, 7.331], [0.899, 1.515, 5.231], [5.463, 1.49, 13.302], [9.45, 4.824, 7.66], [9.256, 0.728, 8.27], [8.181, 7.773, 7.758], [7.981, 8.925, 5.392], [3.343, 5.314, 11.878], [7.463, 1.778, 11.866], [8.751, 1.072, 5.114], [1.524, 8.155, 12.347], [6.593, 8.313, 9.735], [1.003, 2.995, 9.596], [8.903, 8.862, 20.109], [7.122, 9.113, 23.456], [5.592, 7.565, 18.418], [8.872, 6.529, 22.358], [5.37, 1.278, 22.355], [3.611, 5.161, 19.798], [5.37, 6.527, 22.359], [8.978, 0.984, 20.175], [6.958, 4.633, 19.825], [0.006, 8.368, 18.214], [3.244, 4.199, 16.408], [8.922, 6.158, 16.45], [1.869, 10.408, 23.826], [5.091, 3.703, 19.708], [0.125, 5.121, 21.878], [1.812, 6.26, 20.208], [0.121, 9.116, 23.457], [1.87, 6.528, 22.362], [0.118, 10.37, 21.873], [1.92, 0.979, 20.051], [3.935, 4.402, 14.572], [3.619, 10.365, 21.871], [0.121, 3.864, 23.459], [7.122, 2.39, 22.067], [1.868, 2.714, 23.883], [6.957, 5.932, 18.218], [7.182, 4.653, 16.558], [1.812, 9.033, 19.736], [8.873, 8.929, 15.838], [8.872, 7.965, 23.884], [8.812, 3.669, 19.897], [5.37, 10.406, 23.828], [7.239, 10.041, 19.81], [0.122, 7.646, 22.067], [5.54, 1.24, 16.26], [1.252, 4.549, 15.885], [8.869, 10.407, 23.832], [8.833, 2.097, 18.3], [8.872, 1.278, 22.357], [3.621, 9.114, 23.456], [0.074, 4.674, 19.88], [1.871, 7.968, 23.886], [7.118, 0.863, 18.365], [7.097, 3.272, 18.208], [7.123, 10.364, 21.872], [3.62, 7.64, 22.07], [0.296, 5.769, 18.165], [5.567, 8.905, 20.019], [2.07, 3.767, 20.094], [6.894, 1.42, 14.721], [0.12, 2.398, 22.064], [3.743, 9.825, 19.798], [7.328, 8.578, 18.239], [7.122, 7.64, 22.068], [8.868, 5.156, 23.829], [0.014, 9.936, 19.701], [5.253, 1.014, 20.209], [8.924, 6.171, 20.118], [5.371, 2.714, 23.881], [3.617, 5.113, 21.876], [1.839, 7.447, 18.261], [5.389, 6.184, 20.206], [7.118, 5.114, 21.873], [3.62, 2.391, 22.068], [5.369, 5.155, 23.831], [3.619, 3.862, 23.459], [8.872, 2.715, 23.885], [1.868, 1.28, 22.354], [8.602, 1.328, 16.196], [5.371, 7.965, 23.882], [7.121, 3.862, 23.457], [1.871, 5.157, 23.838], [8.354, 0.283, 13.887], [10.268, 5.0, 16.6], [5.16, 3.899, 16.944], [0.92, 4.136, 11.926], [4.233, 0.101, 18.022], [6.245, 5.935, 15.338], [2.014, 8.162, 16.378], [5.327, 2.034, 18.273], [10.141, 0.383, 17.9], [0.306, 2.92, 18.574], [9.094, 3.714, 16.82], [6.267, 9.805, 14.928], [3.125, 5.62, 17.844], [4.855, 10.034, 16.267], [9.731, 10.459, 16.176], [3.078, 2.562, 17.757], [8.177, 8.12, 13.021], [1.898, 2.378, 19.025], [3.369, 10.26, 15.391], [8.863, 7.315, 18.395], [3.677, 7.874, 18.947], [7.849, 9.181, 14.392], [5.607, 4.74, 14.236], [5.07, 8.364, 16.729]]}, "structure_after_r2SCAN": {"cell_angstrom": [10.5, 10.5, 29.0], "elements": "Si O Si Si Si O O O O Si O O Si O O O O O Si O O Si O O Si Si O Si O Si O O O O Si O O Si O Si O O O Si Si O Si Si Si O Si O O O Si O O O O O O O O Si O O O O O Si O O O Hf Hf Hf Hf Hf Hf O Hf O Hf O O O O O Hf Hf O O O O Hf O O O Hf O O O O O Hf O O O O Hf Hf Hf Hf O O O O O O O O Hf O Hf O O O Hf O O O O Hf O O O O Hf O Hf O O Hf O O Ge O O O O O Zr O O O O O Ge Ge O O Ge O Zr O Ge Ge O", "tags": "111101100011101111100011001001100010010001111001001111000110010000110111121221211111212122211222211112121211212212112211112112211122112222221222111111111111111111111111", "positions_angstrom": [[9.28, 8.646, 11.705], [7.256, 3.532, 14.62], [5.511, 8.76, 10.806], [2.265, 7.254, 9.438], [8.864, 7.868, 6.273], [10.146, 1.965, 11.665], [1.563, 5.927, 10.092], [5.533, 2.681, 6.611], [7.373, 4.471, 5.971], [2.384, 2.802, 8.826], [2.488, 8.794, 13.554], [9.292, 4.061, 10.275], [4.916, 5.766, 11.501], [10.433, 10.126, 8.501], [4.38, 9.613, 9.992], [8.721, 1.431, 9.588], [9.18, 7.707, 10.388], [3.137, 1.574, 9.584], [7.957, 7.452, 9.324], [9.747, 3.645, 5.322], [7.304, 3.575, 8.415], [9.928, 2.061, 5.702], [4.963, 7.398, 11.498], [8.774, 10.06, 11.185], [4.35, 5.27, 8.73], [6.373, 3.944, 7.121], [2.319, 8.223, 10.78], [0.784, 9.171, 7.489], [3.167, 4.187, 8.611], [1.838, 5.474, 11.648], [0.267, 8.939, 12.219], [6.188, 0.344, 5.592], [8.029, 0.079, 7.437], [1.421, 7.861, 8.175], [0.095, 3.308, 10.87], [2.064, 2.247, 7.363], [4.922, 0.519, 7.944], [6.062, 0.974, 11.912], [10.311, 8.581, 6.352], [8.949, 4.845, 6.103], [3.718, 6.763, 8.81], [1.352, 6.634, 12.653], [6.073, 9.83, 11.899], [8.49, 4.544, 8.964], [4.458, 0.655, 9.478], [1.906, 10.106, 6.806], [2.13, 1.106, 6.23], [8.852, 1.141, 11.172], [5.07, 1.144, 6.444], [5.334, 5.141, 7.462], [2.446, 9.331, 15.109], [1.166, 10.365, 15.265], [5.46, 1.434, 10.491], [7.71, 5.878, 9.416], [7.746, 10.481, 5.831], [3.649, 1.097, 5.646], [9.071, 6.394, 5.598], [5.206, 5.076, 10.076], [6.081, 5.196, 12.464], [9.815, 1.931, 7.331], [0.899, 1.515, 5.231], [5.588, 1.488, 13.346], [9.45, 4.824, 7.66], [9.256, 0.728, 8.27], [8.181, 7.773, 7.758], [7.981, 8.925, 5.392], [3.422, 5.276, 11.9], [7.552, 1.694, 11.954], [8.751, 1.072, 5.114], [1.676, 8.186, 12.303], [6.685, 8.316, 9.792], [1.018, 2.994, 9.61], [9.346, 8.872, 19.993], [7.583, 9.118, 23.336], [6.038, 7.578, 18.289], [9.333, 6.534, 22.238], [5.83, 1.282, 22.235], [4.063, 5.171, 19.686], [5.831, 6.532, 22.239], [9.429, 0.998, 20.063], [7.392, 4.638, 19.699], [0.452, 8.386, 18.112], [3.672, 4.218, 16.314], [9.369, 6.208, 16.328], [2.33, 10.413, 23.706], [5.534, 3.714, 19.587], [0.586, 5.126, 21.758], [2.267, 6.272, 20.092], [0.582, 9.121, 23.337], [2.331, 6.532, 22.242], [0.578, 10.375, 21.753], [2.382, 1.0, 19.945], [4.345, 4.437, 14.494], [4.079, 10.37, 21.751], [0.582, 3.869, 23.339], [7.582, 2.395, 21.947], [2.329, 2.719, 23.763], [7.412, 5.94, 18.094], [7.618, 4.669, 16.425], [2.255, 9.055, 19.616], [9.282, 8.965, 15.756], [9.333, 7.97, 23.764], [9.247, 3.693, 19.77], [5.831, 10.411, 23.708], [7.678, 10.051, 19.686], [0.582, 7.651, 21.947], [5.955, 1.274, 16.141], [1.694, 4.569, 15.786], [9.329, 10.412, 23.712], [9.265, 2.124, 18.175], [9.333, 1.283, 22.237], [4.082, 9.118, 23.336], [0.519, 4.687, 19.761], [2.331, 7.972, 23.766], [7.56, 0.881, 18.256], [7.532, 3.287, 18.081], [7.583, 10.368, 21.752], [4.081, 7.645, 21.95], [0.735, 5.782, 18.049], [6.016, 8.911, 19.9], [2.528, 3.78, 19.979], [7.246, 1.45, 14.534], [0.581, 2.403, 21.944], [4.192, 9.835, 19.682], [7.768, 8.592, 18.126], [7.582, 7.645, 21.948], [9.328, 5.161, 23.709], [0.45, 9.952, 19.579], [5.706, 1.018, 20.09], [9.397, 6.192, 20.009], [5.832, 2.719, 23.761], [4.078, 5.118, 21.756], [2.29, 7.474, 18.15], [5.841, 6.194, 20.087], [7.579, 5.119, 21.753], [4.08, 2.396, 21.948], [5.829, 5.16, 23.711], [4.08, 3.867, 23.339], [9.333, 2.72, 23.765], [2.329, 1.284, 22.234], [8.987, 1.379, 16.077], [5.832, 7.97, 23.762], [7.582, 3.867, 23.337], [2.331, 5.162, 23.718], [8.752, 0.271, 13.807], [10.704, 5.041, 16.469], [5.606, 3.935, 16.834], [0.944, 4.172, 11.937], [4.676, 0.104, 17.899], [6.688, 5.969, 15.214], [2.42, 8.171, 16.259], [5.778, 2.047, 18.135], [10.537, 0.399, 17.778], [0.746, 2.92, 18.487], [9.534, 3.758, 16.722], [6.651, 9.833, 14.838], [3.591, 5.65, 17.74], [5.263, 10.05, 16.148], [10.119, 10.519, 16.046], [3.522, 2.572, 17.643], [8.396, 8.087, 12.985], [2.345, 2.391, 18.911], [3.784, 10.228, 15.251], [9.314, 7.335, 18.283], [4.127, 7.902, 18.835], [8.219, 9.185, 14.342], [6.001, 4.785, 14.132], [5.502, 8.376, 16.614]]}, "run_times": ["melt and quench of 2 cells with the learned potential PET-MAD, 64 runs (168 atoms): 2,061 to 5,232 s each on 4 vCPUs (AMD EPYC, Intel Xeon).", "r²SCAN relaxation, 128 runs (168 atoms): 105 to 713 s each on 16 vCPUs (AMD EPYC, Intel Xeon).", "HSE06 single point, 3 runs (168 atoms): 410 to 518 s each on 16 vCPUs (AMD EPYC)."]}